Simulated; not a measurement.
{"title": "C (adatom) + Si (top layer) → C (top layer) + Si (adatom), on Si(001)-2×1, strained by +3.0% in its plane, with its path", "sort": "an adatom's exchange into the top layer", "process": "epitaxy on Si from the vapour, or its doping, pretreatment or contamination", "equation": "C (adatom) + Si (top layer) → C (top layer) + Si (adatom)", "surface": "Si(001)-2×1, strained by +3.0% in its plane: rows of dimers, eight to a cell. It is clean. Before the step it holds one adatom, in the lowest place that was found outside the top layer. The displaced atom ends wherever the lowest path that was found leaves it, which needn't be its own lowest place.", "series": [{"series": "an adatom's exchange into the top layer, as the strain changes (dopant: C; crystal: Si; face: (001)-2×1; cover: none)", "what_changes": "the strain", "here": "strained by +3.0% in its plane"}, {"series": "an adatom's exchange into the top layer, as the dopant changes (crystal: Si; face: (001)-2×1; cover: none; strain: strained by +3.0% in its plane)", "what_changes": "the dopant", "here": "C"}], "method": {"slab": "The slab has 7 atomic layers, and was built, before its strain, at the bulk's r²SCAN+rVV10 lattice constants. Its lowest two layers are held, as is the underside's ending of H. The top's reconstruction and cover were chosen, and weren't tested against others. For this record DFT relaxed all but the 64 held atoms of the slab's 145 (Si₁₁₂CH₃₂), in a periodic cell of 15.84 by 15.84 Å at 90° (2.51 nm²) that is 22.5 Å high.", "dft": "Plane-wave PAW DFT in our DFT code, with a cutoff of 510 eV (around which the plane waves fade out), the single k-point (0.25, 0.25), Gaussian smearing of 0.02 eV and a dipole correction. Structures were converged on r²SCAN+rVV10's own forces, to 0.03 eV/Å unless a doubt says otherwise, by our optimiser, in which a learned potential only chooses the next point. Each energy is then a single point with a search for lower electronic states, magnetic ones included. The values in HSE06-D3(BJ), rev-vdW-DF2 and RPBE are such single points on r²SCAN+rVV10's structures, and not those methods' own minima or saddles. RPBE has no dispersion term, so can put a state that dispersion binds, as it does a large adsorbed molecule, far too high.", "search": "Paths were searched with the potential PET-MAD (PET-MAD-S 1.6, learned from r²SCAN without spin), with D3(BJ) added. It relaxed 30 chains of images to 5 given ends, and found 30 paths, repeats included. 3 of the lowest paths were then tried in DFT. The record gives one that runs downhill from the gas if there is one, and otherwise the lowest, preferring those without side reactions. Each saddle has a negative curvature in DFT, and was followed down on both sides. A lower path, or another reaction altogether, may exist.", "zero_point_terms": "They are harmonic, from the vibrations of 6 atoms at and around the reacting bonds, with all the others held. Each is for r²SCAN+rVV10's own states, and needn't suit a method whose value is between others.", "warnings": "The optimiser's points go through the program's interface for dynamics, which can warn of a trajectory's energy whenever the search jumps to an unrelated structure. A real change of electronic state at a given structure shows against its single point, and is then listed as a doubt."}, "known_errors": ["This sort of step hasn't been checked against measurements. Where 17 of our saddles' energies from the gas were set against experiments, mostly for small molecules on silicon and metals, r²SCAN+rVV10 was off by 0.38 eV on average (70% of their mean size), and too low in 16. On the same structures the error was 0.30 eV (55%) in rev-vdW-DF2, 0.28 eV (51%) in RPBE.", "In 94 random steps of this kind, a second search with two to four times the tries found a path more than 0.1 eV lower, or one with no barrier, in 6, where barriers averaged 1.0 eV. Six slower ones hadn't ended, and neither search can find a mechanism that wasn't among its routes.", "On our structures, mostly of non-metals, VASP's single points repeated 133 of r²SCAN+rVV10's barriers to 0.008 eV on average (1% of their mean size), and 159 reaction energies to 0.012 eV (1%). A finer k-mesh moved such values by under 0.01 eV on average (under 1%), and by 0.17 eV at most.", "Energies are electronic ones, extrapolated to no smearing, with no zero-point, thermal or entropy terms and no spin–orbit coupling. They hold for this slab and coverage, and the slab's size wasn't varied for this case."], "doubts": ["Some of these results are doubtful; see the notes after them."], "reacting_bonds": {"site_and_mechanism": "the C adatom takes a top Si atom's place, and pushes it out onto the surface"}, "outcome": "Two saddles were found on the path.", "values": [{"quantity": "barrier", "definition": "The energy of saddle 1 less that of the surface before the step. It's the path's largest rise from a minimum to a later saddle.", "eV": {"r²SCAN+rVV10": 1.0, "HSE06-D3(BJ)": 0.95, "rev-vdW-DF2": 0.89, "RPBE": 0.9}, "agreement": "The slab's 3 methods with dispersion span 0.11 eV, or 11% of r²SCAN+rVV10's value.", "zero_point_term_to_add_eV": {"r²SCAN+rVV10": -0.03}}, {"quantity": "reverse barrier", "definition": "The energy of saddle 1 less that of the path's end. It's the largest such rise on the way back from the path's end.", "eV": {"r²SCAN+rVV10": 1.3, "HSE06-D3(BJ)": 1.3, "rev-vdW-DF2": 1.13, "RPBE": 1.09}, "agreement": "The slab's 3 methods with dispersion span 0.17 eV, or 13% of r²SCAN+rVV10's value.", "zero_point_term_to_add_eV": {"r²SCAN+rVV10": -0.02}}, {"quantity": "reaction energy", "definition": "The energy of the path's end less that of the surface before the step. It's negative where the step releases energy. The product is the minimum in which this path ends, and may not be the lowest.", "eV": {"r²SCAN+rVV10": -0.3, "HSE06-D3(BJ)": -0.35}, "zero_point_term_to_add_eV": {"r²SCAN+rVV10": -0.01}}, {"quantity": "reaction energy to the lowest product found", "definition": "The same equation's energy, to the lowest product found, which DFT relaxed from a like state that this or another case had reached on the same face. This case's series take this value. In it Si11 is bonded to Si12, Si28 and Si16; C145 is bonded to Si27, Si12 and Si23.", "eV": {"r²SCAN+rVV10": -0.58, "HSE06-D3(BJ)": -0.56, "rev-vdW-DF2": -0.57, "RPBE": -0.57}, "agreement": "The slab's 3 methods with dispersion agree on the sign, and span 0.02 eV, or 3% of r²SCAN+rVV10's value. RPBE, without dispersion, has the same sign as r²SCAN+rVV10."}], "rate_constants": {"about": "log₁₀ of rates in s⁻¹ over one saddle at one site, by harmonic transition-state theory. Each takes its method's energies, and r²SCAN+rVV10's quantum vibrations of the atoms that the zero-point terms cover, with those under 50 cm⁻¹ raised to that. The spread is that of the methods with dispersion. It isn't the whole error, since tunnelling, other paths, anharmonic motion and the other atoms' entropy are left out. None is given where a barrier is too low for the theory, or from a molecule that the method binds by under 3kT. They haven't been checked against measurements, and aren't rates of growth or etching.", "tables": [{"of": "From the surface before the step over saddle 1.", "rates": [{"celsius": 400, "log10_per_second": {"r²SCAN+rVV10": 5.7, "HSE06-D3(BJ)": 6.1, "rev-vdW-DF2": 6.5, "RPBE": 6.5}, "spread_in_decades": 0.8}, {"celsius": 600, "log10_per_second": {"r²SCAN+rVV10": 7.4, "HSE06-D3(BJ)": 7.7, "rev-vdW-DF2": 8.0, "RPBE": 8.0}, "spread_in_decades": 0.6}, {"celsius": 800, "log10_per_second": {"r²SCAN+rVV10": 8.5, "HSE06-D3(BJ)": 8.7, "rev-vdW-DF2": 9.0, "RPBE": 9.0}, "spread_in_decades": 0.5}, {"celsius": 1000, "log10_per_second": {"r²SCAN+rVV10": 9.2, "HSE06-D3(BJ)": 9.4, "rev-vdW-DF2": 9.7, "RPBE": 9.6}, "spread_in_decades": 0.5}]}, {"of": "Backwards from the path's end over saddle 1.", "rates": [{"celsius": 400, "log10_per_second": {"r²SCAN+rVV10": 3.2, "HSE06-D3(BJ)": 3.2, "rev-vdW-DF2": 4.5, "RPBE": 4.8}, "spread_in_decades": 1.3}, {"celsius": 600, "log10_per_second": {"r²SCAN+rVV10": 5.5, "HSE06-D3(BJ)": 5.4, "rev-vdW-DF2": 6.5, "RPBE": 6.7}, "spread_in_decades": 1.1}, {"celsius": 800, "log10_per_second": {"r²SCAN+rVV10": 6.9, "HSE06-D3(BJ)": 6.8, "rev-vdW-DF2": 7.7, "RPBE": 7.9}, "spread_in_decades": 0.9}, {"celsius": 1000, "log10_per_second": {"r²SCAN+rVV10": 7.8, "HSE06-D3(BJ)": 7.8, "rev-vdW-DF2": 8.5, "RPBE": 8.7}, "spread_in_decades": 0.7}]}]}, "notes": ["Where two minima follow each other on the path, the saddle between them wasn't located. They can differ in conformation or in bonding.", "HSE06-D3(BJ)'s values are less sure, since the program warned of the surface before the step, saddle 1 and intermediate 2 (dispersion reference change).", "In rev-vdW-DF2 the atoms' moments differ much from r²SCAN+rVV10's in intermediate 2."], "states": {"about": "All of these are r²SCAN+rVV10's, unless a key names another method. An atom's number is its place in the cell, and a bonded neighbour is any atom within about 1.3 times the sum of the covalent radii, which at a saddle can be a mere contact. Energies count from the surface before the step, with any arriving gas far away. An imaginary wavenumber is from DFT's curvature along a direction that the optimiser's model gave, so its size is a lower limit. Bader's charges are left out where their basins were doubtful, and on a slab with covalent bonds between like atoms, where their signs can mislead. Löwdin's are on another scale, and are too positive by the electrons that their orbitals miss, as their mean shows. Atoms' moments are Hirshfeld's. A slab's gap and edges are those of the whole thin slab at its k-points, surface states and underside included, so they aren't the material's own. Those points omit Γ, so they can overstate even the slab's gap, and serve only to compare states. The dipole is the whole cell's, and is positive where its positive end is on top.", "in_order": [{"state": "the surface before the step", "is": "a minimum", "energy_eV": 0.0, "bonded_neighbours_Å": {"C145": "Si11 1.80, Si7 1.81, Si23 1.87", "Si11": "C145 1.80, Si12 2.40, Si23 2.48, Si27 2.52"}, "loewdin_charges_e": {"C145": -0.82, "Si11": 0.47, "mean of all atoms": 0.04}, "gap_eV": {"r²SCAN+rVV10": 0.28, "HSE06-D3(BJ)": 0.55}, "band_edges_from_the_vacuum_eV": {"r²SCAN+rVV10": {"highest_filled": -5.1, "lowest_empty": -4.81}, "HSE06-D3(BJ)": {"highest_filled": -5.17, "lowest_empty": -4.62}}, "dipole_e_Å": -0.25}, {"state": "the path's start", "is": "a minimum", "energy_eV": 0.0}, {"state": "saddle 1", "is": "a saddle", "energy_eV": 1.0, "imaginary_wavenumber_per_cm": 151, "bonded_neighbours_Å": {"C145": "Si11 1.76, Si23 1.80", "Si11": "C145 1.76, Si12 2.34, Si27 2.45"}, "loewdin_charges_e": {"C145": -0.65, "Si11": 0.52, "mean of all atoms": 0.04}, "moments_muB": {"cell": 0.0, "Si15": -0.27, "Si16": 0.25, "Si4": -0.13}, "gap_eV": {"r²SCAN+rVV10": 0.33, "HSE06-D3(BJ)": 0.61}, "dipole_e_Å": -0.35, "other_bonds_since_the_reactants": "Si7–C145 parted"}, {"state": "intermediate 1", "is": "a minimum", "energy_eV": 0.81, "other_bonds_since_the_reactants": "Si7–C145 and Si11–Si23 parted"}, {"state": "intermediate 2", "is": "a minimum", "energy_eV": -0.21, "bonded_neighbours_Å": {"C145": "Si11 1.75, Si27 1.88, Si23 1.88", "Si11": "C145 1.75, Si12 2.21, Si28 2.77, Si24 2.78"}, "loewdin_charges_e": {"C145": -0.91, "Si11": 0.64, "mean of all atoms": 0.04}, "moments_muB": {"cell": 0.0, "Si8": 0.37, "Si7": -0.36, "Si16": -0.32, "Si15": 0.31}, "gap_eV": {"r²SCAN+rVV10": 0.2, "HSE06-D3(BJ)": 0.49}, "dipole_e_Å": -0.22, "other_bonds_since_the_reactants": "Si11–Si24, Si11–Si28 and Si27–C145 formed, and Si7–C145 parted"}, {"state": "saddle 2", "is": "a saddle", "energy_eV": 0.14, "imaginary_wavenumber_per_cm": 142, "bonded_neighbours_Å": {"C145": "Si11 1.77, Si23 1.87, Si27 1.88", "Si11": "C145 1.77, Si12 2.43"}, "loewdin_charges_e": {"C145": -0.82, "Si11": 0.47, "mean of all atoms": 0.04}, "moments_muB": {"cell": 0.0, "Si16": 0.42, "Si8": -0.4, "Si7": 0.39}, "gap_eV": {"r²SCAN+rVV10": 0.25, "HSE06-D3(BJ)": 0.56}, "dipole_e_Å": -0.21, "other_bonds_since_the_reactants": "Si27–C145 formed, and Si7–C145 and Si11–Si23 parted"}, {"state": "the path's end", "is": "a minimum", "energy_eV": -0.3, "bonded_neighbours_Å": {"C145": "Si27 1.92, Si23 1.92, Si11 1.93, Si12 2.02", "Si11": "C145 1.93, Si12 2.37"}, "loewdin_charges_e": {"C145": -0.84, "Si11": 0.31, "mean of all atoms": 0.04}, "moments_muB": {"cell": 0.0, "Si16": 0.43, "Si7": 0.38, "Si15": -0.36, "Si8": -0.35}, "gap_eV": {"r²SCAN+rVV10": 0.25, "HSE06-D3(BJ)": 0.54}, "dipole_e_Å": -0.2, "other_bonds_since_the_reactants": "Si12–C145 and Si27–C145 formed, and Si7–C145 and Si11–Si23 parted"}]}, "structures": {"about": "Positions in Å of the reacting groups and the atoms that hold them, with the vacuum along +z. The slab is periodic in its plane, so two bonded atoms may be printed a cell apart. The minima and saddles are r²SCAN+rVV10's.", "the path's start": "Si7 8.86 4.28 14.84; Si11 9.06 7.56 14.82; Si12 11.41 7.88 15.11; Si23 7.97 5.93 13.29; Si27 8.04 9.59 13.74; C145 8.28 5.97 15.14", "saddle 1": "Si7 8.63 4.09 15.07; Si11 9.23 7.98 14.82; Si12 11.54 8.00 15.18; Si23 7.95 5.77 13.46; Si27 8.11 9.83 13.66; C145 7.98 6.75 14.98", "saddle 2": "Si7 8.77 4.16 14.61; Si11 9.49 8.60 15.46; Si12 11.81 7.95 15.16; Si23 8.03 6.22 13.60; Si27 8.01 9.58 13.45; C145 8.33 7.93 14.31", "the path's end": "Si7 8.74 4.15 14.59; Si11 8.91 8.74 15.98; Si12 10.70 8.02 14.60; Si23 8.13 6.25 13.56; Si27 8.15 9.60 13.41; C145 8.71 7.96 14.23"}, "notes_on_the_results": {"doubts": ["In at least one state a bare dimer is flat, with opposed spins, where the clean face's are buckled. ", "The program warned of the lowest product in HSE06-D3(BJ) (dispersion reference change).", "The program warned of the electronic state or energy of intermediate 2 (changed order)."]}, "run_times": ["relaxations with the learned potential PET-MAD and D3(BJ), 5 runs (145 atoms): 56 to 363 s each on 8 vCPUs (AMD EPYC, Intel Xeon).", "r²SCAN+rVV10 relaxation in our DFT code, with the learned potential PET-MAD choosing the steps, 5 runs (145 atoms): 51 to 773 s each on 16 vCPUs (AMD EPYC).", "r²SCAN+rVV10 single point in our DFT code, with a search for lower electronic states, 16 runs (145 atoms): 177 to 1,313 s each on 16 vCPUs (AMD EPYC).", "search for the step's paths with the learned potential PET-MAD and D3(BJ) (145 atoms): 3,126 s on 16 vCPUs (Intel Xeon).", "r²SCAN+rVV10 search for saddles and their ends in our DFT code, with the learned potential PET-MAD choosing the steps, 2 runs (145 atoms): 1,304 to 8,716 s each on 16 vCPUs (AMD EPYC).", "rev-vdW-DF2 single point in our DFT code, with a search for lower electronic states, 2 runs (145 atoms): 80 to 82 s each on 16 vCPUs (AMD EPYC).", "RPBE single point in our DFT code, with a search for lower electronic states, 2 runs (145 atoms): 73 to 116 s each on 16 vCPUs (AMD EPYC).", "HSE06-D3(BJ) single point in our DFT code, with a search for lower electronic states (145 atoms): 24 s on one H100.", "HSE06-D3(BJ) single point in our DFT code, with a search for lower electronic states (145 atoms): 26 s on one H200.", "rev-vdW-DF2 single points on 4 structures in our DFT code, with a search for lower electronic states (145 atoms): 746 s on 16 vCPUs (AMD EPYC).", "RPBE single points on 4 structures in our DFT code, with a search for lower electronic states (145 atoms): 871 s on 16 vCPUs (AMD EPYC).", "HSE06-D3(BJ) single points on 4 structures in our DFT code, with a search for lower electronic states (145 atoms): 143 s on one H100.", "r²SCAN+rVV10 force constants by finite differences in our DFT code, 5 runs (145 atoms): 516 to 6,000 s each on 16 vCPUs (AMD EPYC)."]}